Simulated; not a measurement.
{"material": "Zr₅Te₄ on AlGaN₂(10-10)", "family": "contacts to nitride semiconductors", "design": {"semiconductor": "AlGaN2", "face": "(10-10)", "contact": "Zr5Te4"}, "name": "Zr₅Te₄ on AlGaN₂(10-10)", "semiconductor": "AlGaN2", "semiconductor_face": "(10-10)", "contact": "Zr5Te4", "contact_structure": "relaxed from COD 8101423", "contact_space_group": "I4/m", "spin": "none, so any magnetic order is left out", "terminating_element": null, "segregated_element": null, "method": "Periodic cells of alternating semiconductor and contact, each with two interfaces and its own orientation of the contact, which takes the strain. The learned potential PET-MAD chose each cell's endings and arrangement. Our DFT code then relaxed all but the semiconductor's middle in r²SCAN (PAW, 480 eV). A barrier joins r²SCAN's Fermi level to the bulk's HSE06 band edges through the electrostatic potential in that middle, with spin–orbit coupling in the valence edge. It is the named face's, and the interface energy is the mean of that face's and the opposite one's. The interface energy is against the bulk semiconductor and the strained contact, whose strain energy is the learned potential's, at the chemical potentials given, which are in the middle of any range that is left free, and against the pure element for any added atoms. That with no reservoir has each cell at the potentials that favour it least, of those that the two crystals allow with the difference between the two mixed elements held as given. A relaxation has settled once its forces are under 0.12 eV/Å and the next step promises under 0.03 eV, or once they are under 0.35 eV/Å and two steps have gained under 0.03 eV.", "check_against_measurements": {"summary": "This method failed its comparison with measurements on such contacts. Against published electron barriers of 13 contacts on GaN and AlN, it was 1.16 eV off (root mean square), though studies of n-type and p-type layers differ by more than that among themselves. Within one study, the difference between two contacts was 1.00 eV off, which is worse than the 0.42 eV of predicting none. AlGaN₂, BN, most compounds and interface energies are unchecked. That comparison came before the search was made to favour stoichiometric faces, and a rerun of most of its cases was still worse than predicting none. The calculated gaps of GaN and AlN are 3.15 and 5.61 eV, against a measured 3.43 (Liu et al., MRS Proceedings) and 6.02 (Physical Review B 82, 075208, 2010). So these values are this method's, and aren't known to be a real contact's.", "properties": {}}, "notes": ["this face is nonpolar, but the ordered crystal's two sides differ, so the barrier is one side's, and is rough, as the potential's slope in the semiconductor's middle is followed in a straight line to the face", "every interface is clean and at 0 K; the search lets the outer 3 to 4 Å of each crystal mix, which for a reactive metal can take up most or all of the contact, as that may be only 11 Å thick", "the search is short and can miss the lowest arrangement, and the barriers have no image lowering or band bending", "the k-mesh is shifted to leave out the zone's centre, so states at a band's very edge aren't sampled; a negative barrier means that the Fermi level lies in the band, and its size is rough", "VASP supplied the band edges' small steps from the k-mesh to the true extrema, and the spin–orbit shift", "the two mixed elements' chemical potentials differ as the energies of formation of AlN and GaN do, or as nearly as the contact allows", "in choosing the cells, any more or less N than a stoichiometric face has was priced at whichever end of the semiconductor's range of chemical potentials favours it least", "AlGaN₂ is an ordered crystal, which stands for the alloy with equal parts"], "electron_barrier_eV": 1.48, "hole_barrier_eV": 2.7, "hse06_band_gap_eV": 4.18, "interface_energy_J_per_m2": 0.57, "interface_energy_with_no_reservoir_J_per_m2": 0.89, "values_are": "means over the cells", "cells_without_a_result": 0, "barrier_standard_error_eV": 0.19, "barrier_standard_error_is": "from the 0.27 eV by which such a contact's cells usually scatter", "chemical_potentials_against_the_elements_eV": {"Al": -2.6, "Ga": -0.65, "N": -0.65, "Zr": -0.87, "Te": -1.09}, "cells": [{"contact_face": "(110)", "contact_strains_percent": [6.0, 1.4], "area_angstrom2": 64.1, "formula": "Al36Ga38N77Te20Zr27", "electron_barrier_eV": 1.62, "hole_barrier_eV": 2.57, "interface_energy_J_per_m2": 0.45, "rough_electron_barrier_at_the_opposite_face_eV": 1.75, "k_mesh": [4, 4, 1], "largest_force_eV_per_angstrom": 0.031, "relaxation_settled": true, "thickest_mixed_layer_angstrom": 0.4, "contact_atoms": 47, "contact_atoms_over_3.6_angstrom_from_the_semiconductors": 35, "structure_from_the_learned_potential": {"lattice_angstrom": [[6.291, 5.098, 0.0], [-6.291, 5.098, 0.0], [-3.137, -2.208, 45.966]], "species": ["Te", "Te", "Zr", "Zr", "Te", "Te", "Zr", "N", "Zr", "Zr", "Zr", "Zr", "Ga", "Ga", "N", "N", "N", "N", "Ga", "Ga", "N", "N", "N", "Al", "Al", "Al", "Al", "N", "Ga", "N", "N", "Ga", "N", "N", "Ga", "Ga", "N", "Al", "Al", "N", "Al", "Al", "N", "N", "N", "N", "N", "N", "Ga", "Ga", "Ga", "Ga", "Al", "N", "Al", "N", "Al", "N", "Al", "N", "Ga", "N", "Ga", "N", "Ga", "N", "Ga", "N", "Al", "N", "Al", "N", "Al", "N", "Al", "N", "Ga", "N", "Ga", "N", "Ga", "N", "Ga", "N", "Al", "N", "Al", "N", "Al", "N", "Al", "N", "Ga", "N", "Ga", "N", "Ga", "N", "Ga", "N", "Al", "N", "Al", "N", "Al", "N", "Al", "N", "Ga", "N", "Ga", "N", "Ga", "N", "Ga", "N", "Al", "N", "Al", "N", "Al", "N", "Al", "N", "Ga", "N", "Ga", "N", "Ga", "N", "Ga", "N", "Al", "Al", "Al", "Al", "N", "N", "N", "N", "N", "N", "N", "Ga", "N", "Ga", "Ga", "Ga", "Al", "Al", "Al", "N", "Al", "N", "N", "N", "N", "Ga", "N", "N", "N", "Ga", "Zr", "Zr", "Te", "Te", "Te", "Te", "Zr", "Zr", "Zr", "Zr", "Zr", "Zr", "Te", "Te", "Zr", "Zr", "Te", "Te", "Te", "Te", "Zr", "Zr", "Te", "Te", "Zr", "Zr", "Zr", "Zr", "Zr", "Zr", "Te", "Te", "Zr", "Zr", "Te", "Te"], "cartesian_positions_angstrom": [[0.667, 3.078, -17.199], [-2.864, 5.407, -17.06], [0.003, 5.965, -17.201], [3.572, 3.227, -16.829], [3.036, 6.225, -16.644], [0.096, 8.853, -16.608], [-1.611, 3.296, -15.564], [3.518, 3.286, -14.757], [1.416, 4.797, -14.446], [-1.508, 6.342, -14.41], [4.653, 5.145, -14.306], [-4.6, 4.832, -14.283], [-0.069, 2.553, -13.302], [-3.1, 2.556, -13.279], [-3.161, 5.85, -13.153], [0.087, 0.472, -13.148], [0.061, 5.786, -13.129], [3.027, 5.624, -13.128], [2.565, 2.639, -13.122], [0.497, 7.757, -13.082], [-0.026, 3.189, -11.409], [-3.132, 3.206, -11.395], [3.124, 3.212, -11.368], [-3.127, 5.11, -11.346], [0.001, 5.098, -11.348], [3.119, 5.097, -11.316], [0.018, 10.185, -11.296], [0.032, 8.302, -11.287], [-1.579, 7.626, -10.474], [-1.569, 5.669, -10.456], [4.713, 5.672, -10.458], [-1.575, 2.542, -10.456], [-4.701, 5.682, -10.437], [1.563, 5.671, -10.421], [1.541, 2.547, -10.419], [1.613, 7.632, -10.396], [-1.58, 8.3, -8.654], [-1.571, 5.101, -8.619], [4.716, 5.096, -8.621], [-1.573, 3.206, -8.643], [-4.71, 5.104, -8.606], [1.568, 5.101, -8.6], [1.563, 3.208, -8.625], [1.587, 8.309, -8.609], [-0.002, 0.576, -7.724], [3.148, 5.676, -7.718], [-3.14, 5.68, -7.718], [-0.005, 5.68, -7.717], [-0.006, 7.645, -7.72], [-3.143, 7.642, -7.718], [-0.008, 2.541, -7.711], [3.156, 7.64, -7.704], [-0.001, 5.107, -5.894], [-0.001, 3.212, -5.907], [-3.143, 5.108, -5.893], [-3.143, 3.213, -5.902], [3.147, 5.104, -5.893], [3.145, 3.211, -5.909], [0.0, 0.007, -5.895], [-0.002, 8.308, -5.91], [-1.573, 2.55, -4.994], [4.718, 5.681, -4.994], [1.573, 7.647, -4.994], [1.573, 5.681, -4.994], [1.573, 2.55, -4.994], [-4.718, 5.681, -4.994], [-1.573, 7.647, -4.994], [-1.573, 5.681, -4.994], [1.573, 5.109, -3.178], [1.573, 3.217, -3.178], [-1.573, 5.109, -3.178], [-1.573, 3.217, -3.178], [4.718, 5.109, -3.178], [-1.573, 8.314, -3.178], [-4.718, 5.109, -3.178], [1.573, 8.314, -3.178], [0.0, 2.55, -2.27], [0.0, 0.584, -2.27], [-3.145, 2.55, -2.27], [3.145, 5.681, -2.27], [3.145, 2.55, -2.27], [-3.145, 5.681, -2.27], [0.0, 7.647, -2.27], [0.0, 5.681, -2.27], [3.145, 5.109, -0.454], [3.145, 3.217, -0.454], [0.0, 5.109, -0.454], [0.0, 3.217, -0.454], [0.0, 0.012, -0.454], [0.0, 8.314, -0.454], [-3.145, 5.109, -0.454], [-3.145, 3.217, -0.454], [1.573, 2.55, 0.454], [-4.718, 5.681, 0.454], [-1.573, 2.55, 0.454], [4.718, 5.681, 0.454], [-1.573, 7.647, 0.454], [-1.573, 5.681, 0.454], [1.573, 7.647, 0.454], [1.573, 5.681, 0.454], [4.718, 5.109, 2.27], [-1.573, 8.314, 2.27], [1.573, 5.109, 2.27], [1.573, 3.217, 2.27], [-4.718, 5.109, 2.27], [1.573, 8.314, 2.27], [-1.573, 5.109, 2.27], [-1.573, 3.217, 2.27], [3.145, 2.55, 3.178], [-3.145, 5.681, 3.178], [0.0, 2.55, 3.178], [0.0, 0.584, 3.178], [0.0, 7.647, 3.178], [0.0, 5.681, 3.178], [-3.145, 2.55, 3.178], [3.145, 5.681, 3.178], [0.0, 0.012, 4.994], [0.0, 8.314, 4.994], [3.145, 5.109, 4.994], [3.145, 3.217, 4.994], [-3.145, 5.109, 4.994], [-3.145, 3.217, 4.994], [0.0, 5.109, 4.994], [0.0, 3.217, 4.994], [-1.575, 7.644, 5.888], [-1.575, 5.681, 5.902], [1.569, 2.555, 5.9], [-4.716, 5.69, 5.894], [1.577, 7.644, 5.887], [1.57, 5.682, 5.895], [-1.571, 2.556, 5.905], [4.72, 5.69, 5.893], [-4.711, 5.115, 7.691], [4.724, 5.118, 7.69], [1.566, 5.116, 7.7], [-1.575, 5.112, 7.71], [1.589, 8.317, 7.721], [-1.584, 8.317, 7.724], [1.56, 3.219, 7.755], [-1.565, 3.216, 7.764], [3.148, 5.691, 8.567], [0.013, 0.586, 8.579], [-0.008, 5.687, 8.592], [0.007, 7.647, 8.567], [-3.151, 5.681, 8.607], [-3.156, 7.633, 8.603], [3.15, 7.643, 8.63], [-0.0, 2.53, 8.662], [3.168, 5.171, 10.38], [-6.266, 5.184, 10.407], [-0.005, 5.126, 10.426], [0.007, 8.369, 10.427], [-3.18, 5.172, 10.449], [3.219, 3.261, 10.501], [-3.229, 3.257, 10.539], [0.0, 3.224, 10.564], [4.739, 5.873, 11.075], [-1.497, 7.498, 11.142], [1.584, 5.645, 11.193], [-4.729, 5.897, 11.19], [-1.582, 5.664, 11.243], [1.486, 7.503, 11.263], [-1.649, 2.604, 11.718], [1.661, 2.674, 11.724], [0.404, 8.113, 13.825], [3.416, 5.643, 13.9], [-0.224, 3.861, 14.427], [-3.421, 6.54, 14.59], [-1.819, 8.789, 15.72], [1.285, 6.125, 15.796], [-4.907, 4.474, 16.117], [-1.773, 1.942, 16.146], [-1.757, 5.18, 16.632], [1.33, 2.766, 16.687], [2.933, 4.96, 17.884], [-0.252, 7.509, 17.83], [5.815, 5.364, 18.447], [2.62, 7.929, 18.46], [-3.861, 5.811, 18.637], [-0.767, 3.24, 18.673], [5.042, 4.404, 21.16], [1.868, 6.936, 21.158], [-4.614, 4.837, 21.351], [-1.496, 2.293, 21.382], [-1.732, 5.263, 22.048], [1.405, 2.715, 22.002], [-0.192, 7.587, 23.19], [2.975, 5.025, 23.18], [-3.394, 3.202, 23.662], [-0.176, 0.617, 23.681], [-3.395, 6.494, 24.159], [-0.218, 3.853, 24.178], [-1.822, 8.778, 25.35], [1.312, 6.205, 25.326], [1.076, 9.158, 26.048], [4.203, 6.667, 25.911], [-2.298, 4.566, 26.129], [0.852, 1.948, 26.202]]}, "structure_relaxed_in_r2scan": {"lattice_angstrom": [[6.291, 5.098, 0.0], [-6.291, 5.098, 0.0], [-3.252, -2.237, 45.843]], "species": ["Te", "Te", "Zr", "Zr", "Te", "Te", "Zr", "N", "Zr", "Zr", "Zr", "Zr", "Ga", "Ga", "N", "N", "N", "N", "Ga", "Ga", "N", "N", "N", "Al", "Al", "Al", "Al", "N", "Ga", "N", "N", "Ga", "N", "N", "Ga", "Ga", "N", "Al", "Al", "N", "Al", "Al", "N", "N", "N", "N", "N", "N", "Ga", "Ga", "Ga", "Ga", "Al", "N", "Al", "N", "Al", "N", "Al", "N", "Ga", "N", "Ga", "N", "Ga", "N", "Ga", "N", "Al", "N", "Al", "N", "Al", "N", "Al", "N", "Ga", "N", "Ga", "N", "Ga", "N", "Ga", "N", "Al", "N", "Al", "N", "Al", "N", "Al", "N", "Ga", "N", "Ga", "N", "Ga", "N", "Ga", "N", "Al", "N", "Al", "N", "Al", "N", "Al", "N", "Ga", "N", "Ga", "N", "Ga", "N", "Ga", "N", "Al", "N", "Al", "N", "Al", "N", "Al", "N", "Ga", "N", "Ga", "N", "Ga", "N", "Ga", "N", "Al", "Al", "Al", "Al", "N", "N", "N", "N", "N", "N", "N", "Ga", "N", "Ga", "Ga", "Ga", "Al", "Al", "Al", "N", "Al", "N", "N", "N", "N", "Ga", "N", "N", "N", "Ga", "Zr", "Zr", "Te", "Te", "Te", "Te", "Zr", "Zr", "Zr", "Zr", "Zr", "Zr", "Te", "Te", "Zr", "Zr", "Te", "Te", "Te", "Te", "Zr", "Zr", "Te", "Te", "Zr", "Zr", "Zr", "Zr", "Zr", "Zr", "Te", "Te", "Zr", "Zr", "Te", "Te"], "cartesian_positions_angstrom": [[0.692, 3.028, -17.221], [-2.858, 5.371, -17.016], [0.032, 5.875, -17.262], [3.584, 3.17, -16.798], [3.062, 6.152, -16.606], [0.105, 8.719, -16.482], [-1.572, 3.243, -15.577], [3.555, 3.197, -14.74], [1.365, 4.774, -14.452], [-1.553, 6.306, -14.407], [4.642, 5.107, -14.304], [-4.563, 4.828, -14.322], [-0.066, 2.551, -13.298], [-3.084, 2.547, -13.282], [-3.178, 5.835, -13.112], [0.069, 0.476, -13.159], [0.072, 5.841, -13.145], [3.044, 5.617, -13.118], [2.576, 2.644, -13.1], [0.483, 7.796, -13.107], [-0.019, 3.21, -11.397], [-3.132, 3.21, -11.385], [3.127, 3.226, -11.332], [-3.136, 5.112, -11.344], [0.003, 5.123, -11.368], [3.122, 5.11, -11.314], [0.012, 10.199, -11.315], [0.022, 8.319, -11.293], [-1.576, 7.634, -10.474], [-1.567, 5.678, -10.447], [4.717, 5.688, -10.44], [-1.573, 2.555, -10.46], [-4.709, 5.693, -10.426], [1.559, 5.687, -10.414], [1.542, 2.557, -10.422], [1.605, 7.645, -10.412], [-1.577, 8.306, -8.642], [-1.57, 5.108, -8.627], [4.717, 5.103, -8.626], [-1.572, 3.213, -8.631], [-4.714, 5.11, -8.614], [1.566, 5.109, -8.609], [1.562, 3.215, -8.613], [1.585, 8.315, -8.607], [-0.002, 0.583, -7.715], [3.147, 5.681, -7.714], [-3.141, 5.685, -7.715], [-0.005, 5.686, -7.71], [-0.005, 7.649, -7.723], [-3.143, 7.647, -7.722], [-0.008, 2.545, -7.712], [3.154, 7.644, -7.71], [-0.002, 5.108, -5.899], [-0.001, 3.213, -5.899], [-3.144, 5.108, -5.901], [-3.143, 3.214, -5.897], [3.146, 5.106, -5.9], [3.145, 3.212, -5.903], [-0.001, 0.008, -5.9], [-0.001, 8.31, -5.903], [-1.573, 2.55, -4.994], [4.718, 5.681, -4.994], [1.573, 7.647, -4.994], [1.573, 5.681, -4.994], [1.573, 2.55, -4.994], [-4.718, 5.681, -4.994], [-1.573, 7.647, -4.994], [-1.573, 5.681, -4.994], [1.573, 5.109, -3.178], [1.573, 3.217, -3.178], [-1.573, 5.109, -3.178], [-1.573, 3.217, -3.178], [4.718, 5.109, -3.178], [-1.573, 8.314, -3.178], [-4.718, 5.109, -3.178], [1.573, 8.314, -3.178], [0.0, 2.55, -2.27], [0.0, 0.584, -2.27], [-3.145, 2.55, -2.27], [3.145, 5.681, -2.27], [3.145, 2.55, -2.27], [-3.145, 5.681, -2.27], [0.0, 7.647, -2.27], [0.0, 5.681, -2.27], [3.145, 5.109, -0.454], [3.145, 3.217, -0.454], [0.0, 5.109, -0.454], [0.0, 3.217, -0.454], [0.0, 0.012, -0.454], [0.0, 8.314, -0.454], [-3.145, 5.109, -0.454], [-3.145, 3.217, -0.454], [1.573, 2.55, 0.454], [-4.718, 5.681, 0.454], [-1.573, 2.55, 0.454], [4.718, 5.681, 0.454], [-1.573, 7.647, 0.454], [-1.573, 5.681, 0.454], [1.573, 7.647, 0.454], [1.573, 5.681, 0.454], [4.718, 5.109, 2.27], [-1.573, 8.314, 2.27], [1.573, 5.109, 2.27], [1.573, 3.217, 2.27], [-4.718, 5.109, 2.27], [1.573, 8.314, 2.27], [-1.573, 5.109, 2.27], [-1.573, 3.217, 2.27], [3.145, 2.55, 3.178], [-3.145, 5.681, 3.178], [0.0, 2.55, 3.178], [0.0, 0.584, 3.178], [0.0, 7.647, 3.178], [0.0, 5.681, 3.178], [-3.145, 2.55, 3.178], [3.145, 5.681, 3.178], [0.0, 0.012, 4.994], [0.0, 8.314, 4.994], [3.145, 5.109, 4.994], [3.145, 3.217, 4.994], [-3.145, 5.109, 4.994], [-3.145, 3.217, 4.994], [0.0, 5.109, 4.994], [0.0, 3.217, 4.994], [-1.575, 7.644, 5.896], [-1.575, 5.683, 5.892], [1.57, 2.555, 5.912], [-4.716, 5.692, 5.884], [1.577, 7.645, 5.897], [1.571, 5.685, 5.886], [-1.571, 2.556, 5.916], [4.721, 5.693, 5.882], [-4.711, 5.121, 7.692], [4.727, 5.124, 7.69], [1.568, 5.121, 7.702], [-1.574, 5.117, 7.711], [1.586, 8.321, 7.717], [-1.58, 8.321, 7.716], [1.566, 3.223, 7.753], [-1.568, 3.22, 7.76], [3.151, 5.7, 8.548], [0.015, 0.6, 8.562], [-0.005, 5.691, 8.576], [0.005, 7.648, 8.586], [-3.15, 5.694, 8.588], [-3.148, 7.643, 8.624], [3.145, 7.647, 8.644], [0.002, 2.54, 8.678], [3.168, 5.179, 10.374], [-6.265, 5.185, 10.396], [0.003, 5.136, 10.426], [0.005, 8.377, 10.414], [-3.172, 5.183, 10.439], [3.218, 3.27, 10.5], [-3.22, 3.272, 10.524], [0.015, 3.233, 10.556], [4.744, 5.893, 11.041], [-1.493, 7.522, 11.193], [1.589, 5.679, 11.15], [-4.726, 5.906, 11.163], [-1.577, 5.687, 11.209], [1.488, 7.529, 11.292], [-1.654, 2.61, 11.702], [1.666, 2.664, 11.731], [0.471, 8.179, 13.78], [3.478, 5.711, 13.871], [-0.191, 3.908, 14.377], [-3.391, 6.619, 14.548], [-1.79, 8.826, 15.641], [1.324, 6.159, 15.728], [-4.89, 4.564, 16.082], [-1.728, 2.027, 16.142], [-1.766, 5.194, 16.578], [1.299, 2.78, 16.658], [2.949, 4.984, 17.815], [-0.238, 7.542, 17.744], [5.828, 5.419, 18.463], [2.626, 7.964, 18.471], [-3.832, 5.855, 18.612], [-0.753, 3.312, 18.667], [4.973, 4.307, 21.09], [1.788, 6.828, 21.08], [-4.685, 4.743, 21.226], [-1.581, 2.201, 21.278], [-1.811, 5.186, 21.989], [1.317, 2.634, 21.908], [-0.278, 7.487, 23.114], [2.885, 4.882, 23.105], [-3.456, 3.153, 23.563], [-0.212, 0.552, 23.597], [-3.427, 6.521, 24.064], [-0.203, 3.844, 24.09], [-1.842, 8.74, 25.263], [1.293, 6.152, 25.234], [1.078, 9.082, 25.967], [4.145, 6.669, 25.8], [-2.316, 4.564, 25.994], [0.822, 1.901, 26.118]]}}, {"contact_face": "(110)", "contact_strains_percent": [6.0, 1.4], "area_angstrom2": 64.1, "formula": "Al36Ga40N77Te16Zr19", "electron_barrier_eV": 1.35, "hole_barrier_eV": 2.83, "interface_energy_J_per_m2": 0.68, "rough_electron_barrier_at_the_opposite_face_eV": 1.73, "k_mesh": [4, 4, 1], "largest_force_eV_per_angstrom": 0.055, "relaxation_settled": true, "thickest_mixed_layer_angstrom": 0.5, "contact_atoms": 35, "contact_atoms_over_3.6_angstrom_from_the_semiconductors": 19, "structure_from_the_learned_potential": {"lattice_angstrom": [[6.291, 5.098, 0.0], [-6.291, 5.098, 0.0], [0.74, 3.858, 41.63]], "species": ["Te", "Zr", "Te", "Te", "Zr", "Te", "N", "Zr", "Zr", "Zr", "Zr", "N", "Ga", "Ga", "Ga", "N", "Ga", "N", "N", "N", "N", "Al", "Al", "N", "Al", "N", "Al", "Ga", "N", "N", "N", "Ga", "N", "Ga", "Ga", "N", "Al", "Al", "N", "Al", "Al", "N", "N", "N", "N", "N", "N", "Ga", "Ga", "Ga", "Ga", "Al", "N", "Al", "N", "Al", "N", "Al", "N", "Ga", "N", "Ga", "N", "Ga", "N", "Ga", "N", "Al", "N", "Al", "N", "Al", "N", "Al", "N", "Ga", "N", "Ga", "N", "Ga", "N", "Ga", "N", "Al", "N", "Al", "N", "Al", "N", "Al", "N", "Ga", "N", "Ga", "N", "Ga", "N", "Ga", "N", "Al", "N", "Al", "N", "Al", "N", "Al", "N", "Ga", "N", "Ga", "N", "Ga", "N", "Ga", "N", "Al", "N", "Al", "N", "Al", "N", "Al", "N", "Ga", "N", "Ga", "N", "Ga", "N", "Ga", "N", "Al", "Al", "Al", "Al", "N", "N", "N", "N", "N", "Ga", "N", "N", "Ga", "Ga", "Ga", "N", "Al", "N", "Al", "Al", "N", "N", "Al", "N", "Ga", "N", "N", "N", "Ga", "Ga", "Ga", "N", "Zr", "Zr", "Te", "Zr", "Te", "Te", "Te", "Te", "Te", "Zr", "Zr", "Te", "Te", "Zr", "Zr", "Zr", "Zr", "Zr", "Zr", "Te", "Te", "Zr", "Zr", "Te", "Te"], "cartesian_positions_angstrom": [[-3.304, 3.959, -16.892], [3.012, 6.111, -16.994], [-0.348, 1.174, -16.815], [0.136, 5.449, -16.705], [0.141, 8.355, -16.665], [3.363, 3.176, -16.41], [0.342, 8.719, -14.669], [-4.814, 5.444, -14.488], [4.724, 4.888, -14.356], [-1.577, 4.808, -14.334], [1.655, 4.844, -14.248], [-3.131, 5.676, -13.23], [0.031, 2.685, -13.232], [-2.827, 2.508, -13.226], [-0.377, 7.64, -13.191], [-0.023, 5.701, -13.175], [-3.025, 7.742, -13.169], [-0.019, 0.722, -13.124], [3.162, 5.642, -13.056], [-3.135, 3.19, -11.413], [0.0, 8.316, -11.416], [-3.15, 5.091, -11.367], [-0.002, 10.217, -11.34], [0.01, 3.218, -11.342], [0.002, 5.106, -11.319], [3.136, 3.19, -11.277], [3.146, 5.077, -11.252], [1.574, 7.642, -10.489], [-4.712, 5.66, -10.462], [-1.582, 5.677, -10.46], [1.561, 5.685, -10.427], [-1.566, 2.542, -10.434], [4.729, 5.677, -10.419], [1.567, 2.527, -10.42], [-1.565, 7.642, -10.416], [1.572, 8.301, -8.665], [-4.715, 5.096, -8.622], [-1.576, 5.102, -8.618], [-1.577, 3.21, -8.634], [1.566, 5.101, -8.602], [4.726, 5.101, -8.595], [1.566, 3.206, -8.618], [-1.562, 8.305, -8.618], [-3.147, 5.677, -7.726], [-0.006, 5.678, -7.718], [0.008, 0.58, -7.718], [3.144, 5.676, -7.717], [3.139, 7.641, -7.723], [0.011, 7.64, -7.715], [-3.146, 7.642, -7.711], [-0.004, 2.544, -7.708], [-0.001, 5.107, -5.893], [-0.002, 3.212, -5.904], [-3.145, 5.106, -5.898], [-3.147, 3.211, -5.913], [3.146, 5.106, -5.892], [3.146, 3.212, -5.905], [0.003, 0.008, -5.894], [0.003, 8.309, -5.908], [-1.573, 2.55, -4.994], [4.718, 5.681, -4.994], [1.573, 7.647, -4.994], [1.573, 5.681, -4.994], [1.573, 2.55, -4.994], [-4.718, 5.681, -4.994], [-1.573, 7.647, -4.994], [-1.573, 5.681, -4.994], [1.573, 5.109, -3.178], [1.573, 3.217, -3.178], [-1.573, 5.109, -3.178], [-1.573, 3.217, -3.178], [4.718, 5.109, -3.178], [-1.573, 8.314, -3.178], [-4.718, 5.109, -3.178], [1.573, 8.314, -3.178], [0.0, 2.55, -2.27], [0.0, 0.584, -2.27], [-3.145, 2.55, -2.27], [3.145, 5.681, -2.27], [3.145, 2.55, -2.27], [-3.145, 5.681, -2.27], [0.0, 7.647, -2.27], [0.0, 5.681, -2.27], [3.145, 5.109, -0.454], [3.145, 3.217, -0.454], [0.0, 5.109, -0.454], [0.0, 3.217, -0.454], [0.0, 0.012, -0.454], [0.0, 8.314, -0.454], [-3.145, 5.109, -0.454], [-3.145, 3.217, -0.454], [1.573, 2.55, 0.454], [-4.718, 5.681, 0.454], [-1.573, 2.55, 0.454], [4.718, 5.681, 0.454], [-1.573, 7.647, 0.454], [-1.573, 5.681, 0.454], [1.573, 7.647, 0.454], [1.573, 5.681, 0.454], [4.718, 5.109, 2.27], [-1.573, 8.314, 2.27], [1.573, 5.109, 2.27], [1.573, 3.217, 2.27], [-4.718, 5.109, 2.27], [1.573, 8.314, 2.27], [-1.573, 5.109, 2.27], [-1.573, 3.217, 2.27], [3.145, 2.55, 3.178], [-3.145, 5.681, 3.178], [0.0, 2.55, 3.178], [0.0, 0.584, 3.178], [0.0, 7.647, 3.178], [0.0, 5.681, 3.178], [-3.145, 2.55, 3.178], [3.145, 5.681, 3.178], [0.0, 0.012, 4.994], [0.0, 8.314, 4.994], [3.145, 5.109, 4.994], [3.145, 3.217, 4.994], [-3.145, 5.109, 4.994], [-3.145, 3.217, 4.994], [0.0, 5.109, 4.994], [0.0, 3.217, 4.994], [-1.572, 7.646, 5.892], [-1.577, 5.681, 5.922], [1.576, 2.556, 5.884], [-4.708, 5.688, 5.9], [1.573, 7.646, 5.889], [1.572, 5.684, 5.918], [-1.578, 2.555, 5.891], [4.713, 5.689, 5.893], [4.704, 5.107, 7.677], [-4.69, 5.105, 7.688], [-1.581, 5.106, 7.73], [1.578, 5.113, 7.729], [1.585, 3.218, 7.717], [1.57, 8.313, 7.733], [-1.571, 8.31, 7.732], [-1.595, 3.214, 7.734], [0.009, 0.585, 8.528], [0.009, 2.552, 8.569], [3.163, 5.692, 8.641], [-0.015, 5.684, 8.637], [0.002, 7.623, 8.61], [-3.147, 7.629, 8.613], [3.12, 7.65, 8.63], [-3.147, 5.662, 8.693], [0.021, 10.153, 10.248], [-0.029, 3.268, 10.382], [3.183, 5.098, 10.461], [0.017, 5.132, 10.446], [3.154, 3.205, 10.434], [0.052, 8.277, 10.486], [-3.194, 5.154, 10.54], [-3.212, 3.244, 10.574], [-1.581, 2.531, 11.112], [4.845, 5.744, 11.248], [1.6, 5.536, 11.301], [-4.844, 5.717, 11.293], [-1.576, 7.76, 11.342], [1.566, 2.757, 11.444], [1.569, 7.459, 11.476], [-1.571, 5.757, 11.485], [0.158, 0.866, 12.875], [-1.222, 5.882, 13.557], [-1.753, 8.828, 13.813], [1.57, 4.076, 13.936], [1.426, 7.015, 14.127], [-1.187, 3.083, 14.286], [-3.96, 5.932, 14.658], [-0.9, 6.708, 17.073], [2.202, 4.247, 16.991], [-3.816, 6.343, 17.46], [-0.699, 3.74, 17.221], [-0.436, 0.809, 17.834], [-3.563, 3.361, 17.892], [-1.997, 8.667, 19.049], [1.161, 6.147, 19.078], [1.125, 2.923, 19.573], [-1.91, 5.387, 19.592], [-5.13, 4.708, 20.011], [-1.935, 2.111, 20.01], [-0.355, 7.49, 21.242], [2.784, 4.914, 21.242], [-3.226, 7.015, 21.907], [-0.134, 4.533, 21.898], [0.115, 1.528, 22.037], [-3.049, 4.015, 21.98]]}, "structure_relaxed_in_r2scan": {"lattice_angstrom": [[6.291, 5.098, 0.0], [-6.291, 5.098, 0.0], [0.473, 3.622, 41.533]], "species": ["Te", "Zr", "Te", "Te", "Zr", "Te", "N", "Zr", "Zr", "Zr", "Zr", "N", "Ga", "Ga", "Ga", "N", "Ga", "N", "N", "N", "N", "Al", "Al", "N", "Al", "N", "Al", "Ga", "N", "N", "N", "Ga", "N", "Ga", "Ga", "N", "Al", "Al", "N", "Al", "Al", "N", "N", "N", "N", "N", "N", "Ga", "Ga", "Ga", "Ga", "Al", "N", "Al", "N", "Al", "N", "Al", "N", "Ga", "N", "Ga", "N", "Ga", "N", "Ga", "N", "Al", "N", "Al", "N", "Al", "N", "Al", "N", "Ga", "N", "Ga", "N", "Ga", "N", "Ga", "N", "Al", "N", "Al", "N", "Al", "N", "Al", "N", "Ga", "N", "Ga", "N", "Ga", "N", "Ga", "N", "Al", "N", "Al", "N", "Al", "N", "Al", "N", "Ga", "N", "Ga", "N", "Ga", "N", "Ga", "N", "Al", "N", "Al", "N", "Al", "N", "Al", "N", "Ga", "N", "Ga", "N", "Ga", "N", "Ga", "N", "Al", "Al", "Al", "Al", "N", "N", "N", "N", "N", "Ga", "N", "N", "Ga", "Ga", "Ga", "N", "Al", "N", "Al", "Al", "N", "N", "Al", "N", "Ga", "N", "N", "N", "Ga", "Ga", "Ga", "N", "Zr", "Zr", "Te", "Zr", "Te", "Te", "Te", "Te", "Te", "Zr", "Zr", "Te", "Te", "Zr", "Zr", "Zr", "Zr", "Zr", "Zr", "Te", "Te", "Zr", "Zr", "Te", "Te"], "cartesian_positions_angstrom": [[-3.352, 3.879, -16.922], [3.16, 6.019, -16.941], [-0.209, 1.214, -16.806], [0.189, 5.463, -16.738], [0.031, 8.399, -16.677], [3.388, 3.17, -16.407], [0.238, 8.649, -14.686], [-4.745, 5.215, -14.444], [4.706, 4.964, -14.314], [-1.58, 4.687, -14.411], [1.623, 4.919, -14.2], [-3.074, 5.712, -13.214], [0.041, 2.663, -13.249], [-2.946, 2.575, -13.29], [-0.444, 7.629, -13.177], [-0.076, 5.709, -13.172], [-3.088, 7.736, -13.177], [0.049, 0.693, -13.121], [3.141, 5.692, -13.038], [-3.138, 3.216, -11.402], [-0.008, 8.322, -11.394], [-3.136, 5.116, -11.377], [0.004, 10.222, -11.339], [0.008, 3.228, -11.345], [-0.012, 5.116, -11.331], [3.136, 3.209, -11.269], [3.144, 5.093, -11.254], [1.577, 7.652, -10.498], [-4.708, 5.678, -10.446], [-1.578, 5.692, -10.437], [1.555, 5.695, -10.418], [-1.573, 2.558, -10.458], [4.732, 5.693, -10.412], [1.56, 2.544, -10.428], [-1.569, 7.654, -10.415], [1.572, 8.308, -8.655], [-4.714, 5.104, -8.631], [-1.577, 5.108, -8.623], [-1.575, 3.215, -8.631], [1.563, 5.109, -8.61], [4.727, 5.112, -8.604], [1.566, 3.214, -8.607], [-1.564, 8.316, -8.604], [-3.147, 5.684, -7.716], [-0.007, 5.685, -7.709], [0.009, 0.587, -7.71], [3.144, 5.684, -7.713], [3.14, 7.648, -7.73], [0.011, 7.647, -7.718], [-3.148, 7.647, -7.714], [-0.006, 2.55, -7.713], [-0.002, 5.107, -5.899], [-0.002, 3.213, -5.896], [-3.146, 5.106, -5.903], [-3.147, 3.211, -5.907], [3.145, 5.108, -5.9], [3.146, 3.213, -5.897], [0.003, 0.009, -5.9], [0.003, 8.31, -5.9], [-1.573, 2.55, -4.994], [4.718, 5.681, -4.994], [1.573, 7.647, -4.994], [1.573, 5.681, -4.994], [1.573, 2.55, -4.994], [-4.718, 5.681, -4.994], [-1.573, 7.647, -4.994], [-1.573, 5.681, -4.994], [1.573, 5.109, -3.178], [1.573, 3.217, -3.178], [-1.573, 5.109, -3.178], [-1.573, 3.217, -3.178], [4.718, 5.109, -3.178], [-1.573, 8.314, -3.178], [-4.718, 5.109, -3.178], [1.573, 8.314, -3.178], [0.0, 2.55, -2.27], [0.0, 0.584, -2.27], [-3.145, 2.55, -2.27], [3.145, 5.681, -2.27], [3.145, 2.55, -2.27], [-3.145, 5.681, -2.27], [0.0, 7.647, -2.27], [0.0, 5.681, -2.27], [3.145, 5.109, -0.454], [3.145, 3.217, -0.454], [0.0, 5.109, -0.454], [0.0, 3.217, -0.454], [0.0, 0.012, -0.454], [0.0, 8.314, -0.454], [-3.145, 5.109, -0.454], [-3.145, 3.217, -0.454], [1.573, 2.55, 0.454], [-4.718, 5.681, 0.454], [-1.573, 2.55, 0.454], [4.718, 5.681, 0.454], [-1.573, 7.647, 0.454], [-1.573, 5.681, 0.454], [1.573, 7.647, 0.454], [1.573, 5.681, 0.454], [4.718, 5.109, 2.27], [-1.573, 8.314, 2.27], [1.573, 5.109, 2.27], [1.573, 3.217, 2.27], [-4.718, 5.109, 2.27], [1.573, 8.314, 2.27], [-1.573, 5.109, 2.27], [-1.573, 3.217, 2.27], [3.145, 2.55, 3.178], [-3.145, 5.681, 3.178], [0.0, 2.55, 3.178], [0.0, 0.584, 3.178], [0.0, 7.647, 3.178], [0.0, 5.681, 3.178], [-3.145, 2.55, 3.178], [3.145, 5.681, 3.178], [0.0, 0.012, 4.994], [0.0, 8.314, 4.994], [3.145, 5.109, 4.994], [3.145, 3.217, 4.994], [-3.145, 5.109, 4.994], [-3.145, 3.217, 4.994], [0.0, 5.109, 4.994], [0.0, 3.217, 4.994], [-1.571, 7.645, 5.899], [-1.577, 5.683, 5.911], [1.575, 2.555, 5.895], [-4.707, 5.689, 5.891], [1.576, 7.645, 5.902], [1.572, 5.685, 5.909], [-1.579, 2.556, 5.902], [4.714, 5.692, 5.881], [4.704, 5.116, 7.681], [-4.687, 5.109, 7.693], [-1.58, 5.109, 7.734], [1.576, 5.119, 7.736], [1.582, 3.221, 7.712], [1.579, 8.314, 7.727], [-1.568, 8.316, 7.718], [-1.593, 3.217, 7.725], [0.013, 0.598, 8.508], [0.003, 2.56, 8.591], [3.161, 5.703, 8.623], [-0.015, 5.693, 8.623], [0.006, 7.631, 8.618], [-3.142, 7.633, 8.614], [3.131, 7.66, 8.658], [-3.144, 5.671, 8.68], [0.022, 10.17, 10.247], [-0.035, 3.269, 10.38], [3.185, 5.111, 10.461], [0.009, 5.135, 10.458], [3.172, 3.216, 10.407], [0.055, 8.295, 10.456], [-3.187, 5.165, 10.561], [-3.201, 3.252, 10.551], [-1.58, 2.552, 11.202], [4.843, 5.75, 11.206], [1.598, 5.558, 11.278], [-4.844, 5.74, 11.284], [-1.564, 7.763, 11.332], [1.582, 2.738, 11.419], [1.568, 7.482, 11.475], [-1.559, 5.778, 11.47], [0.13, 0.851, 12.88], [-1.208, 5.948, 13.58], [-1.772, 8.881, 13.78], [1.504, 4.136, 13.821], [1.431, 7.104, 14.088], [-1.256, 3.118, 14.108], [-3.965, 6.044, 14.611], [-0.939, 6.726, 16.996], [2.131, 4.237, 16.928], [-3.862, 6.294, 17.449], [-0.77, 3.723, 17.139], [-0.483, 0.772, 17.73], [-3.611, 3.316, 17.782], [-2.03, 8.726, 18.964], [1.163, 6.17, 18.988], [1.002, 2.882, 19.454], [-1.937, 5.292, 19.469], [-5.254, 4.559, 19.877], [-2.076, 1.95, 19.882], [-0.467, 7.431, 21.12], [2.667, 4.826, 21.141], [-3.336, 6.942, 21.637], [-0.228, 4.462, 21.808], [0.001, 1.414, 21.88], [-3.134, 3.929, 21.847]]}}], "notes_on_the_results": {"notes": ["the search could add or remove atoms at the chemical potentials given, as if from a reservoir, and the interface energy includes what that gained; had the two crystals been their only source, with pure elements left over or the alloy's proportions shifted, the same cells would give 0.89 J/m², or less if those elements reacted in turn"]}, "run_times": ["structure search with the learned potential PET-MAD, 2 runs (188 to 198 atoms): 705 to 719 s each on 16 vCPUs (AMD EPYC).", "r²SCAN relaxation in our DFT code, 2 runs (188 to 198 atoms): 372 to 530 s each on 16 vCPUs (AMD EPYC, Intel Xeon).", "r²SCAN single point in our DFT code (198 atoms): 2,139 s on 16 vCPUs (Intel Xeon).", "r²SCAN single point in our DFT code (188 atoms): 227 s on 16 vCPUs (Intel Xeon)."]}